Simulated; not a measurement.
{"formula": "LiSn2As2", "space_group": "R-3m", "property": "relaxed structure and ground state", "method": {"name": "revPBE+D3", "program": "dft", "in_general": "The crystal is relaxed with density functional theory in a plane-wave PAW code, using revPBE+D3, with spin. That is revPBE, a GGA functional, with the D3(BJ) correction for dispersion forces. DFT starts from a learned potential's guess (PET-MAD or PET-OMat) where that lies near the starting structure, and from the starting structure too where the guess goes far. A few collinear magnetic orders are tried wherever a moment survives, and the relaxation keeps the starting symmetry unless such an order lowers it. All this is at 0 K, for perfectly ordered crystals, without zero-point energy, spin–orbit coupling or a Hubbard U.", "caveats": ["The real crystal has Sn in place of some of this Li. This is the ideal LiSn₂As₂."]}, "values": {"volume_Å3_per_atom": 21.85, "density_g_per_cm3": 5.99, "formation_energy_eV_per_atom": -0.267, "band_gap_eV": 0.0, "magnetic_order": "none"}, "structure": {"cell": {"a": 3.963, "c": 24.105}, "sites": [["Li", "3a", 0, 0, 0], ["Sn", "6c", 0, 0, 0.2146], ["As", "6c", 0, 0, 0.3926]], "relaxed_in": "revPBE+D3", "starting_structure": "a calculated one, made by putting other elements into a structure from the Materials Project or the Crystallography Open Database and relaxing it with the learned potential PET-OMat", "before_relaxation": {"space_group": "R-3m", "cell": {"a": 4.015, "c": 26.041}, "sites": [["Li", "3a", 0, 0, 0], ["Sn", "6c", 0, 0, 0.2144], ["As", "6c", 0, 0, 0.3977]]}}, "notes_on_the_results": {"notes": ["Relaxed LiSn₂As₂: space group R-3m, 5 atoms in the primitive cell, 21.85 Å³ per atom, 5.99 g/cm³", "Neighbours: Li has 6 As at 2.70 Å [LiAs₆ octahedron, angles 85 to 95°]. Sn has 3 As at 2.70 Å and 3 Sn at 3.25 Å. As has 3 Li at 2.70 Å and 3 Sn at 2.70 Å. The shortest Li–Sn distance is 3.66 Å and Li–Li 3.96 Å.", "Formation energy: −0.267 eV per atom, from bcc Li (space group Im-3m), white Sn (space group I4_1/amd; revPBE+D3 puts this form 96 meV per atom lower than grey Sn) and grey As (space group R-3m).", "Magnetism: no moments survive from a start with parallel spins.", "Band gap (revPBE+D3): none, so it is a metal. The density of states at the Fermi level, averaged over about 0.1 eV, is 0.28 per eV per atom."]}, "run_times": {"this_calculation": ["The learned potential PET-MAD, first guess at the structure, which DFT may not use (5 atoms): 10 s on 4 vCPUs (Intel Xeon).", "revPBE+D3 single point, 3 runs (5 atoms): from 4 s (100 k-points, spin-polarised) to 5 s (392 k-points, spin-polarised, light settings) on 4 vCPUs (AMD EPYC), summing to 13 s.", "revPBE+D3 relaxation, 3 runs (5 atoms): from 13 s (432 k-points, 8 steps) to 19 s (392 k-points, 7 steps) on 4 vCPUs, summing to 45 s.", "revPBE+D3 single point with band energies (5 atoms, 400 k-points, bands at 276 k-points): 9 s on 4 vCPUs (AMD EPYC).", "s-dftd3, D3 dispersion energies at several volumes (5 atoms): 1 s on 4 vCPUs (Intel Xeon).", "Together these used 5.2 vCPU-minutes."]}}